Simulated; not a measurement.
{"subject": "A step of wet etching: the Si–O bond of SiF₃–OB(OH)₃⁻, attacked in water by water, helped by H₃PO₄, with 3 further water molecules", "context": "The cluster is a free molecule that stands for one site of borosilicate glass, with no lattice to hold it. The etchant is met in hot phosphoric acid. Clusters and etchants are crossed systematically, so this needn't be a workable etch, and one step's rate isn't a film's etch rate.", "cluster_smiles": "O[B-](O)(O)[O:2][Si:1](F)(F)F", "etchant_smiles": "[OH2:3].OP(O)(O)=O", "numbered_atoms": "1 is the centre, 2 leaves it, and 3 or an atom like it attacks. Protons on N, O, S and halogens are free to move, so the names are of the starting forms.", "total_charge": -1, "method": {"search": "A learned potential (OrbMol-v2), with a correction for the solvent that we fitted to DFT, searched at random for the complexes, intermediates and saddles, with protons passing directly or by way of the other molecules. It kept only paths on which the named etchant breaks the named bond, though a water may bind the centre too, and which leave the cluster's other bonds whole. So an attack by another of the molecules, on another bond or on a capping group may be faster. Most of that search ran on a quicker network that we taught to copy the potential, which then refined the lowest. All structures are closed shells, so no path by way of radicals, or of the solid's own electrons and holes, was searched.", "structures_and_vibrations": "B3LYP-D4 in PySCF, in a C-PCM continuum of water with SMD's radii (but at least 2 Å for metals), then converged the lowest candidates, followed each saddle downhill to both its ends by relaxations in short steps, and gave the vibrations, by differences of its forces. Its basis is def2-SVP on H to F, and def2-TZVP on heavier atoms without the main groups' f functions, with diffuse functions on N, chalcogens and halogens. Every structure, vibration and energy here is from DFT or beyond. ", "energies": "Final energies are single points by PySCF, in the def2-TZVPD basis with density fitting, in SMD's continuum of water at 25 °C, with SMD18's radii for Br and I and at least 2 Å for each metal. Elements past Kr have def2's scalar-relativistic core potentials, and there is no other relativity, no spin–orbit coupling and no counterpoise correction. The second continuum is C-PCM, with 1.2 times the van der Waals radii (1.32 Å for H, and at least 2.4 Å for metals) and no surface tensions. The values in a vacuum are on the same structures. There most ions with two or more negative charges don't bind their last electrons, which only the basis holds in. CCSD(T) is a composite estimate of its basis limit in a vacuum, with ωB97M-V's solvation energy added: Hartree–Fock in quadruple zeta, MP2's correlation extrapolated from triple and quadruple zeta (both by PySCF), and Psi4's DLPNO-CCSD(T) less its local MP2 in triple zeta, with its normal cut-offs, but for a tight one on pairs and looser ones on triples. The bases are jun-cc-pV(n+d)Z for H, B to F and Al to Cl, cc-pwCVnZ for the d block, and aug-cc-pwCVnZ less its highest diffuse shell for the heavier p block, with core potentials from Cu on. The d block's outer cores and the heavier p block's d shells are correlated, and other cores are frozen. On 14 small reactions of ours, the local approximation was 0.014 eV (0.6% of their mean size) from canonical CCSD(T) on average, and at most 0.04 eV (3%), and bound every complex a little too weakly.", "charges_and_bond_orders": "Charges, Wiberg's bond orders (both in intrinsic atomic orbitals) and frontier levels are ωB97M-V's in SMD. Atoms are numbered by their lines in that point's own structure, and angles are in degrees.", "free_energies": "A free energy adds to each method's energy the zero-point and thermal terms of a rigid rotor and harmonic oscillator, with Grimme's free-rotor entropy for soft modes, at 1 mol/L. Each state is the lowest arrangement that was found for it, with no symmetry number or entropy of conformers, so values are for one bond. Changes of conformer and of hydrogen bonds, the moves of protons away from an intermediate's centre or within the reactants' and products' complexes, and a metal's uptake of water are all taken to be fast.", "barriers_and_rates": "The barrier is the largest rise in free energy along the path, from the separate reactants, their complex, or any intermediate that is reached before that rise's top. B3LYP-D4, with estimated thermal terms, judges which minima off the path are so reached. But where such a minimum seemed deep enough to raise the barrier, and its way in lay within about 30 kJ/mol of that top, ωB97M-V at 25 °C settles it for all methods. Every method's barrier is along the path that is lowest by ωB97M-V, which needn't be its own lowest. Rates are Eyring's, with no tunnelling or recrossing. The continuum is that of pure water at 25 °C at every temperature, which is a rough stand-in for a hot or concentrated bath, and its own entropy is counted in the energy. Bringing molecules together costs a gas's entropy here, so a barrier from the separate reactants probably grows too fast with temperature, by roughly 15 kJ/mol in 100 K, and these rates give no reliable activation energy."}, "known_errors": "These calculations missed their check against measurements, in every method. On 31 measured rates of molecules in water, ωB97M-V's barriers are 13 kJ/mol (17%) off on average, which is over a hundredfold in rate. It orders 49 of 53 clearly different pairs of molecules' rates rightly, but its differences are about as far off as the measured ones are large. Against 19 etch rates of Si, Ge and their compounds, each taken as one site's barrier, it's 27 kJ/mol (30%) off, and orders only 16 of 21 clear pairs rightly, so it doesn't predict selectivities. Its 22 activation energies are 30 kJ/mol (51%) too low on average. No molecule tested an oxidation, fluoride's attack on Si, or any bond of Si or Ge but Si–O, and nothing tested HfO₂, ZrO₂, a low-k film or any III–V compound but AlN. For Si–O bonds, ωB97M-V's barriers are 13 kJ/mol (19%) too high on average for four methylsiloxanes with H₃O⁺ and OH⁻, but 30 (30%) too low against six etch rates of silica. Water's own path also runs in such a bath, so a barrier above water's doesn't mean that this etchant slows the step. In our own tests, three new searches in place of the one, with an earlier and less thorough way of following them up, moved 102 barriers by 4 kJ/mol (6%) on average, 13 of them by over 10, and by at most 26. Converging and vibrating the structures again in a triple-zeta basis on every atom moved 21 smaller cases' barriers by 1.2 kJ/mol (1.4%) on average, and by at most 4. The forces leave out the grid's response. Adding it, on a finer grid, moved 34 structures' free energies by 0.3 kJ/mol on average (0.4% of a typical barrier), and by at most 3.", "separate_reactants": {"about": "The zero of every level is the cluster alone at 1 mol/L, and the etchant together with its waters at 1 mol/L, each in the continuum.", "cluster": {"centre": "Si6", "centre's_charge": 2.11, "centre's_neighbours": [{"atoms": "Si6–O5", "group": "O(B), which leaves", "length_ang": 1.568, "bond_order": 0.88, "charge": -0.95, "hydrogen_bonds_accepted": 0}, {"atoms": "Si6–F7", "group": "F", "length_ang": 1.597, "bond_order": 0.64, "charge": -0.58, "hydrogen_bonds_accepted": 0, "angle_from_the_leaving_atom": 115}, {"atoms": "Si6–F8", "group": "F", "length_ang": 1.597, "bond_order": 0.64, "charge": -0.58, "hydrogen_bonds_accepted": 0, "angle_from_the_leaving_atom": 116}, {"atoms": "Si6–F9", "group": "F", "length_ang": 1.597, "bond_order": 0.64, "charge": -0.58, "hydrogen_bonds_accepted": 0, "angle_from_the_leaving_atom": 110}], "highest_filled_eV": -10.279, "lowest_empty_eV": 0.675}, "etchant_with_its_waters": {"molecules": "H₃PO₄ + 4 H₂O", "highest_filled_eV": -11.133}}, "mechanism": "associative: the centre takes a new group, and the bond breaks afterwards", "lowest_path_found": [{"point": "the reactants' complex", "molecules": "BSiH₄O₄F₃ + H₂PO₄⁻ + 4 H₂O", "free_energy_at_25_C_kJ_per_mol": {"ωB97M-V": 0.6, "PBE0-D3(BJ)": -5.7, "r²SCAN-D4": -11.2, "LC-ωPBE-D3(BJ)": -1.2, "ωB97M-V in C-PCM": -7.9}, "energy_without_thermal_terms_by_ωB97M-V_kJ_per_mol": -66.4, "centre": "Si6", "centre's_charge": 2.11, "centre's_neighbours": [{"atoms": "Si6–O5", "group": "O(B), which leaves", "length_ang": 1.563, "bond_order": 0.86, "charge": -0.91, "hydrogen_bonds_accepted": 0}, {"atoms": "Si6–F7", "group": "F", "length_ang": 1.598, "bond_order": 0.64, "charge": -0.58, "hydrogen_bonds_accepted": 0, "angle_from_the_leaving_atom": 112}, {"atoms": "Si6–F8", "group": "F", "length_ang": 1.59, "bond_order": 0.65, "charge": -0.57, "hydrogen_bonds_accepted": 0, "angle_from_the_leaving_atom": 116}, {"atoms": "Si6–F9", "group": "F", "length_ang": 1.59, "bond_order": 0.65, "charge": -0.57, "hydrogen_bonds_accepted": 0, "angle_from_the_leaving_atom": 112}]}, {"point": "saddle 1", "what": "Between the two ends of its descents, Si6–O18 forms.", "unstable_mode_per_cm": "92i", "that_mode_mostly_changes": ["Si6–O18"], "free_energy_at_25_C_kJ_per_mol": {"ωB97M-V": 20.4, "PBE0-D3(BJ)": 19.7, "r²SCAN-D4": 12.1, "LC-ωPBE-D3(BJ)": 23.8, "ωB97M-V in C-PCM": 13.0}, "energy_without_thermal_terms_by_ωB97M-V_kJ_per_mol": -52.1, "centre": "Si6", "centre's_charge": 2.07, "centre's_neighbours": [{"atoms": "Si6–O5", "group": "O(B), which leaves", "length_ang": 1.57, "bond_order": 0.84, "charge": -0.9, "hydrogen_bonds_accepted": 0}, {"atoms": "Si6–F7", "group": "F", "length_ang": 1.596, "bond_order": 0.64, "charge": -0.57, "hydrogen_bonds_accepted": 0, "angle_from_the_leaving_atom": 119}, {"atoms": "Si6–F8", "group": "F", "length_ang": 1.623, "bond_order": 0.6, "charge": -0.58, "hydrogen_bonds_accepted": 1, "angle_from_the_leaving_atom": 104}, {"atoms": "Si6–F9", "group": "F", "length_ang": 1.597, "bond_order": 0.64, "charge": -0.57, "hydrogen_bonds_accepted": 0, "angle_from_the_leaving_atom": 119}, {"atoms": "Si6–O18", "group": "OH₂", "length_ang": 2.534, "bond_order": 0.14, "charge": -0.78, "hydrogen_bonds_accepted": 0, "angle_from_the_leaving_atom": 83}]}, {"point": "intermediate 1", "what": "an adduct", "molecules": "BSiH₆O₅F₃ + H₂PO₄⁻ + 3 H₂O", "free_energy_at_25_C_kJ_per_mol": {"ωB97M-V": 9.0, "PBE0-D3(BJ)": 6.9, "r²SCAN-D4": -1.1, "LC-ωPBE-D3(BJ)": 8.7, "ωB97M-V in C-PCM": 3.6}, "energy_without_thermal_terms_by_ωB97M-V_kJ_per_mol": -68.4, "centre": "Si6", "centre's_charge": 2.02, "centre's_neighbours": [{"atoms": "Si6–O5", "group": "O(B), which leaves", "length_ang": 1.616, "bond_order": 0.74, "charge": -0.91, "hydrogen_bonds_accepted": 0}, {"atoms": "Si6–F7", "group": "F", "length_ang": 1.631, "bond_order": 0.6, "charge": -0.6, "hydrogen_bonds_accepted": 0, "angle_from_the_leaving_atom": 123}, {"atoms": "Si6–F8", "group": "F", "length_ang": 1.693, "bond_order": 0.53, "charge": -0.62, "hydrogen_bonds_accepted": 1, "angle_from_the_leaving_atom": 96}, {"atoms": "Si6–F9", "group": "F", "length_ang": 1.629, "bond_order": 0.6, "charge": -0.6, "hydrogen_bonds_accepted": 0, "angle_from_the_leaving_atom": 118}, {"atoms": "Si6–O10", "group": "OH₂", "length_ang": 1.855, "bond_order": 0.44, "charge": -0.73, "hydrogen_bonds_accepted": 0, "angle_from_the_leaving_atom": 91}]}, {"point": "saddle 2", "what": "Between the two ends of its descents, H23 moves from O10 to O17.", "unstable_mode_per_cm": "515i", "that_mode_mostly_changes": ["O10–H23", "O17–H23"], "free_energy_at_25_C_kJ_per_mol": {"ωB97M-V": 24.6, "PBE0-D3(BJ)": 17.5, "r²SCAN-D4": 6.3, "LC-ωPBE-D3(BJ)": 20.0, "ωB97M-V in C-PCM": 20.9}, "energy_without_thermal_terms_by_ωB97M-V_kJ_per_mol": -48.2, "centre": "Si6", "centre's_charge": 2.0, "centre's_neighbours": [{"atoms": "Si6–O5", "group": "O(B), which leaves", "length_ang": 1.646, "bond_order": 0.71, "charge": -0.88, "hydrogen_bonds_accepted": 1}, {"atoms": "Si6–F7", "group": "F", "length_ang": 1.714, "bond_order": 0.5, "charge": -0.61, "hydrogen_bonds_accepted": 1, "angle_from_the_leaving_atom": 91}, {"atoms": "Si6–F8", "group": "F", "length_ang": 1.635, "bond_order": 0.59, "charge": -0.6, "hydrogen_bonds_accepted": 0, "angle_from_the_leaving_atom": 118}, {"atoms": "Si6–F9", "group": "F", "length_ang": 1.64, "bond_order": 0.59, "charge": -0.6, "hydrogen_bonds_accepted": 0, "angle_from_the_leaving_atom": 123}, {"atoms": "Si6–O10", "group": "OH", "length_ang": 1.785, "bond_order": 0.52, "charge": -0.82, "hydrogen_bonds_accepted": 1, "angle_from_the_leaving_atom": 95}], "other_changing_bonds": [{"atoms": "O10–H23", "length_ang": 1.274, "bond_order": 0.36}, {"atoms": "O17–H23", "length_ang": 1.159, "bond_order": 0.47}]}, {"point": "intermediate 2", "what": "an adduct", "molecules": "BSiH₅O₅F₃⁻ + H₃PO₄ + 3 H₂O", "free_energy_at_25_C_kJ_per_mol": {"ωB97M-V": -2.7, "PBE0-D3(BJ)": -1.0, "r²SCAN-D4": -10.5, "LC-ωPBE-D3(BJ)": -3.1, "ωB97M-V in C-PCM": -5.1}, "energy_without_thermal_terms_by_ωB97M-V_kJ_per_mol": -83.5, "centre": "Si6", "centre's_charge": 1.99, "centre's_neighbours": [{"atoms": "Si6–O5", "group": "O(B), which leaves", "length_ang": 1.657, "bond_order": 0.65, "charge": -0.87, "hydrogen_bonds_accepted": 1}, {"atoms": "Si6–F7", "group": "F", "length_ang": 1.691, "bond_order": 0.51, "charge": -0.65, "hydrogen_bonds_accepted": 0, "angle_from_the_leaving_atom": 93}, {"atoms": "Si6–F8", "group": "F", "length_ang": 1.641, "bond_order": 0.6, "charge": -0.6, "hydrogen_bonds_accepted": 0, "angle_from_the_leaving_atom": 117}, {"atoms": "Si6–F9", "group": "F", "length_ang": 1.748, "bond_order": 0.46, "charge": -0.62, "hydrogen_bonds_accepted": 2, "angle_from_the_leaving_atom": 92}, {"atoms": "Si6–O18", "group": "OH", "length_ang": 1.673, "bond_order": 0.7, "charge": -0.89, "hydrogen_bonds_accepted": 1, "angle_from_the_leaving_atom": 119}]}, {"point": "saddle 3", "what": "Between the two ends of its descents, H26 moves from O14 to O5.", "unstable_mode_per_cm": "704i", "that_mode_mostly_changes": ["O5–H26", "O14–H26"], "free_energy_at_25_C_kJ_per_mol": {"ωB97M-V": 9.4, "PBE0-D3(BJ)": 5.7, "r²SCAN-D4": -5.8, "LC-ωPBE-D3(BJ)": 5.6, "ωB97M-V in C-PCM": 9.3}, "energy_without_thermal_terms_by_ωB97M-V_kJ_per_mol": -59.1, "centre": "Si6", "centre's_charge": 2.0, "centre's_neighbours": [{"atoms": "Si6–O5", "group": "O(B), which leaves", "length_ang": 1.814, "bond_order": 0.48, "charge": -0.81, "hydrogen_bonds_accepted": 2}, {"atoms": "Si6–F7", "group": "F", "length_ang": 1.69, "bond_order": 0.53, "charge": -0.64, "hydrogen_bonds_accepted": 0, "angle_from_the_leaving_atom": 176}, {"atoms": "Si6–F8", "group": "F", "length_ang": 1.638, "bond_order": 0.59, "charge": -0.6, "hydrogen_bonds_accepted": 0, "angle_from_the_leaving_atom": 87}, {"atoms": "Si6–F9", "group": "F", "length_ang": 1.638, "bond_order": 0.58, "charge": -0.6, "hydrogen_bonds_accepted": 0, "angle_from_the_leaving_atom": 89}, {"atoms": "Si6–O18", "group": "OH", "length_ang": 1.652, "bond_order": 0.74, "charge": -0.92, "hydrogen_bonds_accepted": 1, "angle_from_the_leaving_atom": 94}], "other_changing_bonds": [{"atoms": "O5–H26", "length_ang": 1.263, "bond_order": 0.36}, {"atoms": "O14–H26", "length_ang": 1.167, "bond_order": 0.46}]}, {"point": "intermediate 3", "what": "an adduct", "molecules": "BSiH₅O₅F₃⁻ + H₃PO₄ + 3 H₂O", "free_energy_at_25_C_kJ_per_mol": {"ωB97M-V": 0.6, "PBE0-D3(BJ)": -3.2, "r²SCAN-D4": -9.1, "LC-ωPBE-D3(BJ)": -1.1, "ωB97M-V in C-PCM": -5.8}, "energy_without_thermal_terms_by_ωB97M-V_kJ_per_mol": -72.8, "centre": "Si6", "centre's_charge": 2.02, "centre's_neighbours": [{"atoms": "Si6–O5", "group": "OH(B), which leaves", "length_ang": 1.863, "bond_order": 0.43, "charge": -0.72, "hydrogen_bonds_accepted": 0}, {"atoms": "Si6–F7", "group": "F", "length_ang": 1.631, "bond_order": 0.59, "charge": -0.6, "hydrogen_bonds_accepted": 0, "angle_from_the_leaving_atom": 88}, {"atoms": "Si6–F8", "group": "F", "length_ang": 1.672, "bond_order": 0.55, "charge": -0.64, "hydrogen_bonds_accepted": 0, "angle_from_the_leaving_atom": 175}, {"atoms": "Si6–F9", "group": "F", "length_ang": 1.645, "bond_order": 0.57, "charge": -0.58, "hydrogen_bonds_accepted": 1, "angle_from_the_leaving_atom": 85}, {"atoms": "Si6–O18", "group": "OH", "length_ang": 1.631, "bond_order": 0.78, "charge": -0.94, "hydrogen_bonds_accepted": 0, "angle_from_the_leaving_atom": 91}]}, {"point": "saddle 4", "what": "Between the two ends of its descents, Si6–O10 forms.", "unstable_mode_per_cm": "72i", "that_mode_mostly_changes": ["Si6–O10"], "free_energy_at_25_C_kJ_per_mol": {"ωB97M-V": 22.4, "PBE0-D3(BJ)": 25.7, "r²SCAN-D4": 14.4, "LC-ωPBE-D3(BJ)": 24.8, "ωB97M-V in C-PCM": 15.3}, "energy_without_thermal_terms_by_ωB97M-V_kJ_per_mol": -56.4, "centre": "Si6", "centre's_charge": 2.01, "centre's_neighbours": [{"atoms": "Si6–O5", "group": "OH(B), which leaves", "length_ang": 1.807, "bond_order": 0.47, "charge": -0.74, "hydrogen_bonds_accepted": 0}, {"atoms": "Si6–F7", "group": "F", "length_ang": 1.64, "bond_order": 0.58, "charge": -0.6, "hydrogen_bonds_accepted": 0, "angle_from_the_leaving_atom": 86}, {"atoms": "Si6–F8", "group": "F", "length_ang": 1.628, "bond_order": 0.59, "charge": -0.6, "hydrogen_bonds_accepted": 0, "angle_from_the_leaving_atom": 95}, {"atoms": "Si6–F9", "group": "F", "length_ang": 1.678, "bond_order": 0.55, "charge": -0.63, "hydrogen_bonds_accepted": 0, "angle_from_the_leaving_atom": 169}, {"atoms": "Si6–O10", "group": "OH₂", "length_ang": 2.976, "bond_order": 0.06, "charge": -0.82, "hydrogen_bonds_accepted": 0, "angle_from_the_leaving_atom": 82}, {"atoms": "Si6–O17", "group": "OH", "length_ang": 1.679, "bond_order": 0.67, "charge": -0.87, "hydrogen_bonds_accepted": 1, "angle_from_the_leaving_atom": 88}]}, {"point": "intermediate 4", "what": "an adduct", "molecules": "BSiH₈O₆F₃ + H₂PO₄⁻ + 2 H₂O", "free_energy_at_25_C_kJ_per_mol": {"ωB97M-V": -0.8, "PBE0-D3(BJ)": 2.7, "r²SCAN-D4": -9.5, "LC-ωPBE-D3(BJ)": -3.4, "ωB97M-V in C-PCM": -8.8}, "energy_without_thermal_terms_by_ωB97M-V_kJ_per_mol": -89.9, "centre": "Si6", "centre's_charge": 1.96, "centre's_neighbours": [{"atoms": "Si6–O5", "group": "OH(B), which leaves", "length_ang": 1.857, "bond_order": 0.42, "charge": -0.74, "hydrogen_bonds_accepted": 0}, {"atoms": "Si6–F7", "group": "F", "length_ang": 1.681, "bond_order": 0.53, "charge": -0.64, "hydrogen_bonds_accepted": 0, "angle_from_the_leaving_atom": 177}, {"atoms": "Si6–F8", "group": "F", "length_ang": 1.694, "bond_order": 0.52, "charge": -0.63, "hydrogen_bonds_accepted": 0, "angle_from_the_leaving_atom": 90}, {"atoms": "Si6–F9", "group": "F", "length_ang": 1.677, "bond_order": 0.53, "charge": -0.64, "hydrogen_bonds_accepted": 0, "angle_from_the_leaving_atom": 87}, {"atoms": "Si6–O10", "group": "OH₂", "length_ang": 1.867, "bond_order": 0.42, "charge": -0.71, "hydrogen_bonds_accepted": 0, "angle_from_the_leaving_atom": 88}, {"atoms": "Si6–O17", "group": "OH", "length_ang": 1.749, "bond_order": 0.55, "charge": -0.87, "hydrogen_bonds_accepted": 1, "angle_from_the_leaving_atom": 89}]}, {"point": "saddle 5", "what": "Between the two ends of its descents, Si6–O5 breaks.", "unstable_mode_per_cm": "54i", "that_mode_mostly_changes": ["O5–Si6"], "free_energy_at_25_C_kJ_per_mol": {"ωB97M-V": 24.1, "PBE0-D3(BJ)": 20.5, "r²SCAN-D4": 11.6, "LC-ωPBE-D3(BJ)": 21.1, "ωB97M-V in C-PCM": 23.2}, "energy_without_thermal_terms_by_ωB97M-V_kJ_per_mol": -54.7, "centre": "Si6", "centre's_charge": 2.02, "centre's_neighbours": [{"atoms": "Si6–O5", "group": "OH(B), which leaves", "length_ang": 2.992, "bond_order": 0.05, "charge": -0.79, "hydrogen_bonds_accepted": 0}, {"atoms": "Si6–F7", "group": "F", "length_ang": 1.645, "bond_order": 0.58, "charge": -0.61, "hydrogen_bonds_accepted": 0, "angle_from_the_leaving_atom": 71}, {"atoms": "Si6–F8", "group": "F", "length_ang": 1.675, "bond_order": 0.55, "charge": -0.62, "hydrogen_bonds_accepted": 0, "angle_from_the_leaving_atom": 88}, {"atoms": "Si6–F9", "group": "F", "length_ang": 1.627, "bond_order": 0.59, "charge": -0.6, "hydrogen_bonds_accepted": 0, "angle_from_the_leaving_atom": 173}, {"atoms": "Si6–O10", "group": "OH₂", "length_ang": 1.782, "bond_order": 0.5, "charge": -0.73, "hydrogen_bonds_accepted": 0, "angle_from_the_leaving_atom": 79}, {"atoms": "Si6–O17", "group": "OH", "length_ang": 1.688, "bond_order": 0.66, "charge": -0.88, "hydrogen_bonds_accepted": 1, "angle_from_the_leaving_atom": 77}]}, {"point": "the products' complex", "molecules": "SiH₂O₂F₃⁻ + BH₅O₄ + H₃PO₄ + 2 H₂O", "free_energy_at_25_C_kJ_per_mol": {"ωB97M-V": -6.9, "PBE0-D3(BJ)": -10.4, "r²SCAN-D4": -15.9, "LC-ωPBE-D3(BJ)": -9.3, "ωB97M-V in C-PCM": -12.0}, "energy_without_thermal_terms_by_ωB97M-V_kJ_per_mol": -83.3, "centre": "Si6", "centre's_charge": 2.01, "centre's_neighbours": [{"atoms": "Si6–O5", "group": "OH(B), which leaves", "length_ang": 4.017, "bond_order": 0, "charge": -0.74, "hydrogen_bonds_accepted": 1}, {"atoms": "Si6–F7", "group": "F", "length_ang": 1.697, "bond_order": 0.52, "charge": -0.65, "hydrogen_bonds_accepted": 0}, {"atoms": "Si6–F8", "group": "F", "length_ang": 1.634, "bond_order": 0.6, "charge": -0.6, "hydrogen_bonds_accepted": 0}, {"atoms": "Si6–F9", "group": "F", "length_ang": 1.703, "bond_order": 0.48, "charge": -0.62, "hydrogen_bonds_accepted": 1}, {"atoms": "Si6–O10", "group": "OH", "length_ang": 1.687, "bond_order": 0.65, "charge": -0.85, "hydrogen_bonds_accepted": 2}, {"atoms": "Si6–O17", "group": "OH", "length_ang": 1.672, "bond_order": 0.68, "charge": -0.86, "hydrogen_bonds_accepted": 1}]}], "barrier": {"at_25_C_kJ_per_mol": {"ωB97M-V": 26.7, "PBE0-D3(BJ)": 31.4, "r²SCAN-D4": 25.5, "LC-ωPBE-D3(BJ)": 27.9, "ωB97M-V in C-PCM": 32.1}, "range_over_the_methods_kJ_per_mol": 6.6, "that_range_as_percent_of_ωB97M-V's_barrier": 25, "by_ωB97M-V_it_runs": "from intermediate 2 to saddle 5", "its_parts_by_ωB97M-V_kJ_per_mol": {"energy_in_a_vacuum": 3.7, "the_continuum": 25.1, "zero_point_energy": -3.1, "thermal_enthalpy": -2.0, "minus_T_times_entropy": 3.0}, "the_same_rise_by_the_structures'_B3LYP-D4_kJ_per_mol": 30.4}, "rates": [{"celsius": 25, "barrier_by_ωB97M-V_kJ_per_mol": 26.7, "log10_of_the_rate_per_second_with_1_mol_per_L_of_etchant": {"ωB97M-V": 8.1, "PBE0-D3(BJ)": 7.3, "r²SCAN-D4": 8.3, "LC-ωPBE-D3(BJ)": 7.9, "ωB97M-V in C-PCM": 7.2}}, {"celsius": 80, "barrier_by_ωB97M-V_kJ_per_mol": 38.2, "log10_of_the_rate_per_second_with_1_mol_per_L_of_etchant": {"ωB97M-V": 7.2, "PBE0-D3(BJ)": 7.2, "r²SCAN-D4": 8.9, "LC-ωPBE-D3(BJ)": 7.3, "ωB97M-V in C-PCM": 7.5}}, {"celsius": 160, "barrier_by_ωB97M-V_kJ_per_mol": 58.1, "log10_of_the_rate_per_second_with_1_mol_per_L_of_etchant": {"ωB97M-V": 5.9, "PBE0-D3(BJ)": 6.1, "r²SCAN-D4": 7.4, "LC-ωPBE-D3(BJ)": 6.2, "ωB97M-V in C-PCM": 6.2}}], "another_path": {"mechanism": "associative: the centre takes a new group, and the bond breaks afterwards", "points": ["the reactants' complex", "saddle 1", "intermediate 1", "saddle 2", "intermediate 2", "saddle 3", "intermediate 3", {"point": "held point 1", "what": "No lower saddle was found for this part, in which Si6–O5 breaks. In its place this is the structure relaxed with O5–Si6 held apart, from which DFT falls to the bonded side when it's let go.", "force_left_on_that_bond_eV_per_ang": 0.1, "free_energy_at_25_C_kJ_per_mol": {"ωB97M-V": 31.3, "PBE0-D3(BJ)": 18.3, "r²SCAN-D4": 10.9, "LC-ωPBE-D3(BJ)": 28.1, "ωB97M-V in C-PCM": 31.0}, "energy_without_thermal_terms_by_ωB97M-V_kJ_per_mol": -38.1, "centre": "Si6", "centre's_charge": 2.11, "centre's_neighbours": [{"atoms": "Si6–O5", "group": "OH(B), which leaves", "length_ang": 3.367, "bond_order": 0, "charge": -0.77, "hydrogen_bonds_accepted": 1}, {"atoms": "Si6–F7", "group": "F", "length_ang": 1.592, "bond_order": 0.64, "charge": -0.57, "hydrogen_bonds_accepted": 0, "angle_from_the_leaving_atom": 72}, {"atoms": "Si6–F8", "group": "F", "length_ang": 1.593, "bond_order": 0.65, "charge": -0.58, "hydrogen_bonds_accepted": 0, "angle_from_the_leaving_atom": 176}, {"atoms": "Si6–F9", "group": "F", "length_ang": 1.593, "bond_order": 0.64, "charge": -0.58, "hydrogen_bonds_accepted": 0, "angle_from_the_leaving_atom": 72}, {"atoms": "Si6–O18", "group": "OH", "length_ang": 1.578, "bond_order": 0.89, "charge": -0.95, "hydrogen_bonds_accepted": 0, "angle_from_the_leaving_atom": 75}]}, "the products' complex"], "barrier_at_25_C_kJ_per_mol": {"ωB97M-V": 34.0, "PBE0-D3(BJ)": 25.4, "r²SCAN-D4": 23.2, "LC-ωPBE-D3(BJ)": 31.3, "ωB97M-V in C-PCM": 38.9}}, "other_minima": [{"point": "intermediate 5", "what": "an adduct", "molecules": "BSiH₆PO₈F₃⁻ + 4 H₂O", "free_energy_at_25_C_kJ_per_mol": {"ωB97M-V": 0.7, "PBE0-D3(BJ)": -0.5, "r²SCAN-D4": -5.5, "LC-ωPBE-D3(BJ)": 0.7, "ωB97M-V in C-PCM": -4.3}, "energy_without_thermal_terms_by_ωB97M-V_kJ_per_mol": -72.2, "centre": "Si6", "centre's_charge": 2.01, "centre's_neighbours": [{"atoms": "Si6–O5", "group": "O(B), which leaves", "length_ang": 1.62, "bond_order": 0.75, "charge": -0.9, "hydrogen_bonds_accepted": 0}, {"atoms": "Si6–F7", "group": "F", "length_ang": 1.649, "bond_order": 0.57, "charge": -0.58, "hydrogen_bonds_accepted": 1, "angle_from_the_leaving_atom": 119}, {"atoms": "Si6–F8", "group": "F", "length_ang": 1.686, "bond_order": 0.53, "charge": -0.64, "hydrogen_bonds_accepted": 0, "angle_from_the_leaving_atom": 94}, {"atoms": "Si6–F9", "group": "F", "length_ang": 1.635, "bond_order": 0.59, "charge": -0.6, "hydrogen_bonds_accepted": 0, "angle_from_the_leaving_atom": 120}, {"atoms": "Si6–O13", "group": "O(P)", "length_ang": 1.828, "bond_order": 0.47, "charge": -0.98, "hydrogen_bonds_accepted": 1, "angle_from_the_leaving_atom": 95}]}, {"point": "intermediate 6", "what": "an adduct", "molecules": "BSiH₈PO₉F₃⁻ + 3 H₂O", "free_energy_at_25_C_kJ_per_mol": {"ωB97M-V": -2.3, "PBE0-D3(BJ)": 5.5, "r²SCAN-D4": -4.6, "LC-ωPBE-D3(BJ)": -3.6, "ωB97M-V in C-PCM": -4.0}, "energy_without_thermal_terms_by_ωB97M-V_kJ_per_mol": -85.8, "centre": "Si6", "centre's_charge": 1.94, "centre's_neighbours": [{"atoms": "Si6–O5", "group": "OH(B), which leaves", "length_ang": 1.849, "bond_order": 0.42, "charge": -0.72, "hydrogen_bonds_accepted": 0}, {"atoms": "Si6–F7", "group": "F", "length_ang": 1.684, "bond_order": 0.52, "charge": -0.64, "hydrogen_bonds_accepted": 0, "angle_from_the_leaving_atom": 87}, {"atoms": "Si6–F8", "group": "F", "length_ang": 1.684, "bond_order": 0.53, "charge": -0.64, "hydrogen_bonds_accepted": 0, "angle_from_the_leaving_atom": 179}, {"atoms": "Si6–F9", "group": "F", "length_ang": 1.723, "bond_order": 0.48, "charge": -0.61, "hydrogen_bonds_accepted": 1, "angle_from_the_leaving_atom": 89}, {"atoms": "Si6–O15", "group": "O(P)", "length_ang": 1.804, "bond_order": 0.49, "charge": -0.99, "hydrogen_bonds_accepted": 0, "angle_from_the_leaving_atom": 88}, {"atoms": "Si6–O16", "group": "OH", "length_ang": 1.765, "bond_order": 0.54, "charge": -0.85, "hydrogen_bonds_accepted": 2, "angle_from_the_leaving_atom": 89}]}], "ways_into_side_wells": [{"from": "the reactants' complex", "to": "intermediate 5", "point": "saddle 6", "what": "Between the two ends of its descents, Si6–O13 forms.", "unstable_mode_per_cm": "67i", "that_mode_mostly_changes": ["Si6–O13"], "free_energy_at_25_C_kJ_per_mol": {"ωB97M-V": 16.5, "PBE0-D3(BJ)": 15.5, "r²SCAN-D4": 8.7, "LC-ωPBE-D3(BJ)": 20.0, "ωB97M-V in C-PCM": 10.5}, "energy_without_thermal_terms_by_ωB97M-V_kJ_per_mol": -55.7, "centre": "Si6", "centre's_charge": 2.05, "centre's_neighbours": [{"atoms": "Si6–O5", "group": "O(B), which leaves", "length_ang": 1.583, "bond_order": 0.82, "charge": -0.89, "hydrogen_bonds_accepted": 0}, {"atoms": "Si6–F7", "group": "F", "length_ang": 1.611, "bond_order": 0.61, "charge": -0.57, "hydrogen_bonds_accepted": 1, "angle_from_the_leaving_atom": 120}, {"atoms": "Si6–F8", "group": "F", "length_ang": 1.634, "bond_order": 0.59, "charge": -0.61, "hydrogen_bonds_accepted": 0, "angle_from_the_leaving_atom": 101}, {"atoms": "Si6–F9", "group": "F", "length_ang": 1.603, "bond_order": 0.63, "charge": -0.58, "hydrogen_bonds_accepted": 0, "angle_from_the_leaving_atom": 121}, {"atoms": "Si6–O13", "group": "O(P)", "length_ang": 2.303, "bond_order": 0.22, "charge": -1.02, "hydrogen_bonds_accepted": 1, "angle_from_the_leaving_atom": 88}]}, {"from": "intermediate 5", "to": "an adduct", "point": "saddle 7", "what": "Between the two ends of its descents, Si6–O18 forms.", "unstable_mode_per_cm": "63i", "that_mode_mostly_changes": ["Si6–O18"], "free_energy_at_25_C_kJ_per_mol": {"ωB97M-V": 25.3, "PBE0-D3(BJ)": 30.9, "r²SCAN-D4": 21.2, "LC-ωPBE-D3(BJ)": 27.8, "ωB97M-V in C-PCM": 16.8}, "energy_without_thermal_terms_by_ωB97M-V_kJ_per_mol": -51.6, "centre": "Si6", "centre's_charge": 1.98, "centre's_neighbours": [{"atoms": "Si6–O5", "group": "O(B), which leaves", "length_ang": 1.672, "bond_order": 0.65, "charge": -0.87, "hydrogen_bonds_accepted": 1}, {"atoms": "Si6–F7", "group": "F", "length_ang": 1.693, "bond_order": 0.52, "charge": -0.61, "hydrogen_bonds_accepted": 1, "angle_from_the_leaving_atom": 91}, {"atoms": "Si6–F8", "group": "F", "length_ang": 1.642, "bond_order": 0.56, "charge": -0.6, "hydrogen_bonds_accepted": 1, "angle_from_the_leaving_atom": 106}, {"atoms": "Si6–F9", "group": "F", "length_ang": 1.654, "bond_order": 0.57, "charge": -0.61, "hydrogen_bonds_accepted": 0, "angle_from_the_leaving_atom": 152}, {"atoms": "Si6–O15", "group": "O(P)", "length_ang": 1.771, "bond_order": 0.53, "charge": -0.98, "hydrogen_bonds_accepted": 0, "angle_from_the_leaving_atom": 90}, {"atoms": "Si6–O18", "group": "OH₂", "length_ang": 2.736, "bond_order": 0.09, "charge": -0.73, "hydrogen_bonds_accepted": 1, "angle_from_the_leaving_atom": 78}]}, {"from": "an adduct", "to": "an adduct", "point": "saddle 8", "what": "Between the two ends of its descents, H30 moves from O18 to O17.", "unstable_mode_per_cm": "476i", "that_mode_mostly_changes": ["O18–H30", "O17–H30"], "free_energy_at_25_C_kJ_per_mol": {"ωB97M-V": 23.3, "PBE0-D3(BJ)": 27.2, "r²SCAN-D4": 10.5, "LC-ωPBE-D3(BJ)": 22.0, "ωB97M-V in C-PCM": 20.7}, "energy_without_thermal_terms_by_ωB97M-V_kJ_per_mol": -61.7, "centre": "Si6", "centre's_charge": 1.92, "centre's_neighbours": [{"atoms": "Si6–O5", "group": "O(B), which leaves", "length_ang": 1.725, "bond_order": 0.56, "charge": -0.88, "hydrogen_bonds_accepted": 1}, {"atoms": "Si6–F7", "group": "F", "length_ang": 1.711, "bond_order": 0.5, "charge": -0.62, "hydrogen_bonds_accepted": 1, "angle_from_the_leaving_atom": 93}, {"atoms": "Si6–F8", "group": "F", "length_ang": 1.714, "bond_order": 0.49, "charge": -0.61, "hydrogen_bonds_accepted": 1, "angle_from_the_leaving_atom": 93}, {"atoms": "Si6–F9", "group": "F", "length_ang": 1.697, "bond_order": 0.52, "charge": -0.65, "hydrogen_bonds_accepted": 0, "angle_from_the_leaving_atom": 176}, {"atoms": "Si6–O15", "group": "O(P)", "length_ang": 1.822, "bond_order": 0.48, "charge": -0.99, "hydrogen_bonds_accepted": 0, "angle_from_the_leaving_atom": 90}, {"atoms": "Si6–O18", "group": "OH", "length_ang": 1.854, "bond_order": 0.45, "charge": -0.76, "hydrogen_bonds_accepted": 2, "angle_from_the_leaving_atom": 89}], "other_changing_bonds": [{"atoms": "O17–H30", "length_ang": 1.17, "bond_order": 0.46}, {"atoms": "O18–H30", "length_ang": 1.252, "bond_order": 0.38}]}, {"from": "an adduct", "to": "intermediate 6", "point": "saddle 9", "what": "Between the two ends of its descents, H24 moves from O11 to O5.", "unstable_mode_per_cm": "807i", "that_mode_mostly_changes": ["O5–H24", "O11–H24"], "free_energy_at_25_C_kJ_per_mol": {"ωB97M-V": 31.5, "PBE0-D3(BJ)": 31.0, "r²SCAN-D4": 13.3, "LC-ωPBE-D3(BJ)": 27.1, "ωB97M-V in C-PCM": 32.2}, "energy_without_thermal_terms_by_ωB97M-V_kJ_per_mol": -50.2, "centre": "Si6", "centre's_charge": 1.92, "centre's_neighbours": [{"atoms": "Si6–O5", "group": "O(B), which leaves", "length_ang": 1.794, "bond_order": 0.49, "charge": -0.8, "hydrogen_bonds_accepted": 1}, {"atoms": "Si6–F7", "group": "F", "length_ang": 1.708, "bond_order": 0.5, "charge": -0.62, "hydrogen_bonds_accepted": 1, "angle_from_the_leaving_atom": 91}, {"atoms": "Si6–F8", "group": "F", "length_ang": 1.716, "bond_order": 0.49, "charge": -0.61, "hydrogen_bonds_accepted": 1, "angle_from_the_leaving_atom": 92}, {"atoms": "Si6–F9", "group": "F", "length_ang": 1.694, "bond_order": 0.52, "charge": -0.64, "hydrogen_bonds_accepted": 0, "angle_from_the_leaving_atom": 178}, {"atoms": "Si6–O15", "group": "O(P)", "length_ang": 1.798, "bond_order": 0.5, "charge": -1.0, "hydrogen_bonds_accepted": 0, "angle_from_the_leaving_atom": 89}, {"atoms": "Si6–O18", "group": "OH", "length_ang": 1.81, "bond_order": 0.49, "charge": -0.81, "hydrogen_bonds_accepted": 2, "angle_from_the_leaving_atom": 89}], "other_changing_bonds": [{"atoms": "O5–H24", "length_ang": 1.236, "bond_order": 0.37}, {"atoms": "O11–H24", "length_ang": 1.186, "bond_order": 0.44}]}], "net_reaction": {"about": "That bond's reaction with the neutral reagent, between separate molecules in the continuum with no explicit water, each at 1 mol/L but for water, which is pure. Against eight measured equilibria, ωB97M-V's net reactions are 28 kJ/mol (109%) too favourable for the four in which HF replaces a borate's OH, and 6 (47%) off on average for the rest.", "smiles": "O + O[B-](O)(O)O[Si](F)(F)F >> O[B-](O)(O)O + O[Si](F)(F)F", "free_energy_at_25_C_kJ_per_mol": {"ωB97M-V": 27.5, "PBE0-D3(BJ)": 25.8, "r²SCAN-D4": 26.8, "LC-ωPBE-D3(BJ)": 26.9, "CCSD(T)": 27.3, "ωB97M-V in C-PCM": 36.8}, "energy_without_thermal_terms_by_ωB97M-V_kJ_per_mol": 45.6}, "other_saddles_or_held_points": {"about": "These are the structures' own B3LYP-D4 energies, with no thermal terms, above the reactants' complex. None is on the paths above.", "list": [{"between": ["intermediate 4", "an adduct"], "is_a_saddle": true, "energy_kJ_per_mol": 22.5, "changing_bonds_ang": ["O–H 1.22", "O–H 1.19"]}, {"between": ["the products' complex", "an adduct"], "is_a_saddle": true, "energy_kJ_per_mol": 37.1, "changing_bonds_ang": ["O–Si 3.11"]}, {"between": ["intermediate 2", "an adduct"], "is_a_saddle": true, "energy_kJ_per_mol": 38.7, "changing_bonds_ang": ["Si–O 3.06"]}]}, "starts_in_the_search": 9539, "series": ["SiF₃ bound to a glass's dopant through O, in which what changes is the group that leaves", "SiF₃–OB(OH)₃⁻ with each etchant"], "structures_ang": {"the separate cluster": ["O 0.941 1.648 1.010", "B -0.127 0.841 0.424", "O -1.167 1.717 -0.094", "O -0.704 -0.154 1.331", "O 0.477 0.010 -0.721", "Si 0.259 -1.504 -1.063", "F 0.892 -2.541 -0.026", "F -1.261 -1.964 -1.231", "F 0.949 -1.865 -2.458", "H 1.656 1.082 1.333", "H -0.783 2.455 -0.588", "H -1.132 0.275 2.084"], "the reactants' complex": ["O 1.585 -0.527 -2.135", "B 0.182 -0.480 -2.519", "O -0.115 -0.919 -3.850", "O -0.294 0.979 -2.475", "O -0.588 -1.207 -1.487", "Si -0.518 -2.346 -0.419", "F -0.698 -3.795 -1.069", "F 0.837 -2.456 0.405", "F -1.693 -2.243 0.648", "O -2.703 0.792 0.566", "O 1.594 2.258 1.853", "P 0.956 1.352 0.722", "O 2.191 0.450 0.252", "O 0.530 2.249 -0.417", "O -0.134 0.469 1.287", "O -2.842 1.134 -2.107", "O 0.379 -1.079 3.404", "O 2.020 0.978 4.110", "H 2.161 -0.191 -2.838", "H 0.075 -1.861 -3.961", "H -1.310 1.056 -2.417", "H -1.748 0.676 0.821", "H -3.124 -0.049 0.800", "H 1.777 1.782 2.726", "H 2.033 0.041 -0.653", "H 0.061 1.504 -1.664", "H -2.845 1.028 -1.115", "H -3.202 2.018 -2.276", "H 0.831 -1.880 3.098", "H 0.162 -0.572 2.574", "H 1.499 0.148 3.952", "H 2.944 0.692 4.184"], "saddle 1": ["O 2.092 -0.017 -1.641", "B 0.649 -0.041 -1.813", "O 0.187 -0.284 -3.159", "O 0.101 1.351 -1.456", "O 0.142 -0.996 -0.820", "Si -0.822 -2.196 -0.514", "F -1.050 -3.312 -1.631", "F -0.032 -3.077 0.596", "F -2.165 -1.915 0.303", "O -1.854 0.682 1.891", "O 2.925 2.081 2.508", "P 1.814 1.356 1.599", "O 2.732 0.280 0.884", "O 1.263 2.322 0.575", "O 0.789 0.708 2.494", "O -2.380 1.301 -0.664", "O 0.829 -1.940 3.179", "O -2.310 -1.031 -2.202", "H 2.527 0.595 -2.252", "H 0.607 -1.069 -3.538", "H -0.885 1.364 -1.230", "H -0.880 0.696 2.083", "H -2.108 -0.252 1.959", "H 2.549 2.582 3.250", "H 2.536 0.164 -0.102", "H 0.579 1.763 -0.636", "H -2.230 1.118 0.307", "H -2.898 2.118 -0.719", "H 0.580 -2.404 2.364", "H 0.844 -0.987 2.921", "H -1.589 -0.754 -2.807", "H -2.539 -0.205 -1.727"], "intermediate 1": ["O 0.459 -2.031 -1.083", "B 0.171 -2.188 0.514", "O 1.419 -1.899 1.201", "O -0.265 -3.529 0.715", "O -0.744 -1.121 0.779", "Si -2.322 -0.814 0.615", "F -2.984 -0.256 -0.767", "F -2.776 -2.388 0.187", "F -3.252 -0.886 1.951", "O -2.047 0.975 1.023", "O 1.441 0.278 -1.506", "P 1.990 1.249 -0.486", "O 3.561 1.343 -0.833", "O 1.926 0.616 0.976", "O 1.388 2.617 -0.421", "O -1.303 2.528 -0.882", "O -0.756 0.872 -3.030", "O -0.092 1.512 2.689", "H 1.058 -2.715 -1.428", "H 2.100 -2.571 1.052", "H -1.196 -3.614 0.457", "H -0.063 0.950 3.478", "H -1.782 1.580 0.235", "H 0.886 -1.117 -1.277", "H 4.045 1.988 -0.289", "H 1.825 -0.396 1.034", "H -1.272 1.999 -1.715", "H -0.343 2.656 -0.672", "H 0.083 0.662 -2.552", "H -0.479 1.331 -3.836", "H -1.349 1.148 1.731", "H 0.672 1.222 2.139"], "saddle 2": ["O 0.701 -1.085 1.730", "B -0.731 -1.477 1.437", "O -1.634 -1.115 2.513", "O -0.727 -2.921 1.157", "O -1.136 -0.656 0.260", "Si -1.167 -0.937 -1.361", "F -2.229 0.386 -1.607", "F -2.318 -1.941 -1.946", "F -0.134 -0.210 -2.408", "O -0.001 -2.287 -1.315", "O 1.117 1.450 1.955", "P 0.168 2.414 1.163", "O 0.721 2.364 -0.321", "O -1.273 1.784 1.119", "O 0.144 3.772 1.750", "O 2.849 0.831 -1.226", "O 2.136 -1.563 -0.434", "O -1.033 2.771 -2.165", "H 1.024 -1.521 2.534", "H -1.452 -1.632 3.309", "H -1.618 -3.285 1.251", "H -0.245 -2.871 -0.554", "H 1.164 -1.910 -0.962", "H 0.955 0.442 1.851", "H 0.041 2.587 -1.052", "H -1.303 0.833 0.754", "H 2.881 0.941 -2.189", "H 2.111 1.408 -0.924", "H 2.424 -0.664 -0.797", "H 1.766 -1.377 0.481", "H -1.625 3.511 -1.958", "H -1.575 1.961 -2.043"], "intermediate 2": ["O -1.379 0.253 -1.363", "B -1.089 0.588 0.038", "O -1.944 -0.361 0.931", "O -1.514 1.899 0.428", "O 0.316 0.273 0.282", "Si 1.482 1.074 1.143", "F 1.921 -0.321 1.992", "F 2.985 1.108 0.485", "F 1.179 2.565 0.283", "O -1.185 0.236 3.382", "O 1.743 -3.143 -2.848", "P 1.185 -1.900 -2.283", "O 2.063 -0.645 -2.650", "O 1.101 -1.966 -0.703", "O -0.282 -1.616 -2.784", "O 0.838 1.650 -2.450", "O -1.383 -2.855 0.391", "O 1.072 1.806 2.590", "H -1.748 -1.340 0.754", "H -1.729 -0.176 1.902", "H -0.825 2.549 0.222", "H -0.416 0.835 3.246", "H -1.841 0.771 3.856", "H -2.276 0.513 -1.619", "H 1.622 0.269 -2.555", "H 0.805 -1.088 -0.269", "H 1.100 2.112 -1.631", "H -0.047 1.285 -2.227", "H -0.483 -2.787 0.011", "H -1.286 -3.407 1.182", "H -0.772 -0.910 -2.240", "H 0.788 2.728 2.505"], "saddle 3": ["O -1.800 0.535 0.811", "B -0.321 0.984 0.697", "O 0.126 1.445 1.987", "O -0.340 2.017 -0.327", "O 0.513 -0.167 0.295", "Si 0.885 -1.706 1.181", "F 1.282 -3.186 1.893", "F 2.280 -1.763 0.323", "F -0.413 -2.406 0.469", "O -2.163 -0.990 2.916", "O 0.229 -0.241 -4.553", "P 0.529 0.255 -3.190", "O 2.072 0.602 -3.077", "O 0.174 -0.731 -2.043", "O -0.271 1.592 -2.890", "O 2.822 1.171 -0.620", "O -2.536 -0.654 -1.364", "O 0.739 -1.012 2.673", "H -2.145 0.049 -0.019", "H -0.461 2.104 2.383", "H 0.409 2.619 -0.204", "H -1.237 -1.151 3.186", "H -2.570 -0.525 3.664", "H -1.992 -0.039 1.621", "H 2.397 0.840 -2.150", "H 0.358 -0.429 -0.930", "H 2.119 0.666 -0.154", "H 3.653 0.730 -0.385", "H -2.920 -1.530 -1.206", "H -1.642 -0.824 -1.740", "H -0.347 1.783 -1.897", "H 0.573 -0.037 2.650"], "intermediate 3": ["O -1.993 -0.197 1.479", "B -0.889 0.667 1.084", "O -0.466 1.610 2.118", "O -1.197 1.336 -0.178", "O 0.334 -0.238 0.854", "Si 1.593 -1.064 1.951", "F 0.669 -2.407 1.912", "F 2.784 -1.859 2.815", "F 2.607 -0.927 0.663", "O 0.902 3.078 -0.759", "O -1.230 -1.978 -3.739", "P -0.640 -1.090 -2.711", "O 0.712 -0.472 -3.207", "O -0.242 -1.809 -1.352", "O -1.634 0.059 -2.320", "O 2.235 0.801 -1.589", "O -2.213 -2.495 0.114", "O 1.424 0.094 3.086", "H -2.840 0.271 1.441", "H -1.203 1.857 2.694", "H -0.519 2.015 -0.385", "H 0.808 3.772 -1.431", "H 1.263 3.526 0.022", "H -2.180 -1.678 0.686", "H 1.286 0.047 -2.531", "H 0.222 -0.728 0.008", "H 1.795 1.624 -1.268", "H 2.372 0.254 -0.795", "H -2.022 -3.239 0.705", "H -1.035 -2.178 -0.809", "H -1.440 0.568 -1.434", "H 0.734 0.780 2.874"], "saddle 4": ["O 0.966 1.465 1.695", "B -0.405 1.025 1.762", "O -0.308 -0.472 2.119", "O -1.254 1.700 2.681", "O -1.062 1.084 0.398", "Si -2.693 0.530 -0.145", "F -2.199 0.929 -1.658", "F -3.479 1.847 0.399", "F -4.045 -0.209 -0.810", "O -1.103 -1.732 -1.247", "O 2.703 0.283 0.162", "P 2.452 -1.253 -0.170", "O 2.609 -1.489 -1.638", "O 1.157 -1.699 0.477", "O 3.685 -2.027 0.521", "O 0.610 -0.453 -3.123", "O -2.638 -0.615 1.081", "O 0.600 1.727 -1.478", "H 1.040 2.429 1.635", "H 0.344 -0.971 1.486", "H -0.881 1.698 3.573", "H -0.697 -1.318 -2.032", "H -0.359 -1.764 -0.610", "H 2.049 0.711 0.804", "H 1.399 -0.870 -2.683", "H 3.679 -1.987 1.493", "H 0.798 -0.441 -4.073", "H -0.411 1.342 -0.349", "H -1.219 -0.824 1.895", "H -3.364 -1.255 1.084", "H 0.546 1.014 -2.164", "H 1.479 1.596 -1.085"], "intermediate 4": ["O 1.211 2.121 0.797", "B -0.107 1.606 1.066", "O 0.119 0.351 1.950", "O -0.967 2.518 1.742", "O -0.758 1.076 -0.190", "Si -2.301 0.065 -0.399", "F -3.655 -0.898 -0.655", "F -3.228 1.385 0.119", "F -2.307 0.585 -1.993", "O -1.215 -1.347 -0.961", "O 2.911 0.536 -0.456", "P 2.272 -0.914 -0.574", "O 1.290 -0.982 -1.718", "O 1.745 -1.334 0.781", "O 3.515 -1.816 -1.010", "O 0.558 1.548 -2.451", "O -2.102 -0.529 1.234", "O -0.304 -3.138 0.741", "H 1.181 3.028 0.459", "H 0.796 -0.289 1.546", "H -1.887 2.407 1.456", "H -0.296 -1.133 -1.312", "H -1.041 -2.061 -0.274", "H 2.303 1.192 0.008", "H 1.317 2.134 -2.308", "H 4.202 -1.910 -0.327", "H 0.926 0.636 -2.362", "H -0.295 1.351 -1.035", "H -0.784 -0.137 1.866", "H -2.865 -0.347 1.800", "H -0.734 -3.137 1.610", "H 0.498 -2.567 0.848"], "saddle 5": ["O 1.491 1.811 1.711", "B 0.054 1.613 1.510", "O -0.098 0.069 1.842", "O -0.728 2.353 2.456", "O -0.422 1.832 0.163", "Si -2.856 0.298 -0.659", "F -2.455 1.345 -1.862", "F -3.783 1.501 0.046", "F -4.091 -0.563 -1.277", "O -1.563 -0.743 -1.307", "O 2.997 0.596 -0.008", "P 2.701 -0.937 -0.279", "O 2.418 -1.172 -1.731", "O 1.673 -1.431 0.721", "O 4.106 -1.674 -0.005", "O 0.318 0.023 -2.835", "O -2.502 -0.358 0.856", "O -0.509 -2.751 -0.118", "H 1.712 2.753 1.687", "H 0.611 -0.511 1.398", "H -1.627 2.503 2.132", "H -0.837 -0.379 -1.941", "H -1.191 -1.556 -0.806", "H 2.411 1.059 0.685", "H 1.137 -0.389 -2.434", "H 4.406 -1.620 0.918", "H 0.476 0.980 -2.831", "H 0.144 1.404 -0.494", "H -0.988 -0.227 1.493", "H -3.077 -0.021 1.561", "H -0.288 -3.442 -0.762", "H 0.361 -2.367 0.171"], "the products' complex": ["O 1.287 -0.666 -1.442", "B 1.202 0.872 -1.065", "O -0.207 1.220 -0.965", "O 1.879 1.614 -2.079", "O 1.862 0.979 0.228", "Si -0.800 -1.659 1.673", "F -0.047 -2.707 2.775", "F -2.239 -2.383 1.949", "F -1.549 -0.618 0.553", "O 0.147 -2.249 0.408", "O -1.257 2.129 2.464", "P -0.337 3.257 1.851", "O -0.541 4.546 2.548", "O -0.689 3.377 0.322", "O 1.147 2.744 1.953", "O -0.049 -1.405 -3.538", "O -0.384 -0.319 2.582", "O -1.238 -3.206 -1.888", "H 0.796 -0.896 -2.303", "H -0.719 0.566 -0.449", "H 1.370 1.651 -2.902", "H 0.897 -1.258 -0.738", "H 0.775 -2.940 0.670", "H -0.901 1.184 2.460", "H -0.670 -0.721 -3.831", "H 1.436 2.042 1.264", "H -0.599 -2.069 -3.046", "H 2.823 0.882 0.165", "H -0.502 2.530 -0.232", "H 0.100 -0.502 3.401", "H -2.188 -3.095 -1.726", "H -0.804 -2.899 -1.063"], "held point 1": ["O -1.349 -0.560 1.310", "B -0.180 0.362 1.240", "O 0.240 0.621 2.641", "O -0.514 1.632 0.555", "O 0.895 -0.293 0.520", "Si 1.848 -2.633 2.746", "F 0.828 -3.317 1.732", "F 2.338 -3.808 3.703", "F 3.125 -2.238 1.880", "O -3.389 0.789 -1.898", "O -0.316 0.694 -4.288", "P 0.156 0.665 -2.875", "O 1.646 1.229 -2.837", "O 0.122 -0.676 -2.146", "O -0.730 1.703 -2.031", "O 2.800 1.293 -0.456", "O -2.051 -1.270 -0.998", "O 1.247 -1.465 3.620", "H -2.085 -0.175 1.809", "H 0.878 1.348 2.685", "H -1.274 2.076 0.957", "H -2.553 1.274 -2.079", "H -3.811 0.671 -2.764", "H -1.816 -0.998 -0.010", "H 2.085 1.264 -1.930", "H 0.629 -0.530 -0.393", "H 2.128 0.741 0.036", "H 2.732 2.181 -0.072", "H -1.169 -1.090 -1.521", "H -2.684 -0.557 -1.340", "H -0.617 1.657 -1.018", "H 0.841 -0.589 3.222"], "intermediate 5": ["O -3.199 -1.766 0.388", "B -1.962 -1.176 -0.035", "O -0.915 -2.177 -0.200", "O -1.538 -0.166 1.145", "O -2.153 -0.324 -1.176", "Si -1.312 0.399 -2.358", "F -0.930 1.997 -2.220", "F -2.696 0.851 -3.209", "F -0.816 -0.465 -3.655", "O 1.017 1.325 3.192", "O 2.244 -0.491 -0.091", "P 1.286 0.637 -0.614", "O 0.328 0.007 -1.650", "O 2.325 1.565 -1.331", "O 0.527 1.321 0.490", "O -0.425 -1.031 3.373", "O 1.153 -2.298 1.469", "O 1.362 3.464 -2.814", "H -3.050 -2.570 0.904", "H 0.435 3.165 -2.862", "H -0.789 0.455 0.894", "H 1.963 1.222 3.378", "H 0.952 1.361 2.208", "H 1.846 -1.179 0.535", "H -0.291 -1.887 -0.883", "H 1.962 2.313 -1.916", "H 0.096 -0.196 3.461", "H 0.200 -1.632 2.913", "H 1.597 -3.160 1.459", "H 0.325 -2.401 0.922", "H -1.233 -0.590 2.009", "H 1.690 3.425 -3.726"], "intermediate 6": ["O 0.047 -1.238 -1.574", "B 0.603 -1.114 -0.236", "O 2.135 -0.883 -0.395", "O 0.460 -2.221 0.629", "O 0.062 0.161 0.340", "Si -1.049 0.631 1.741", "F -0.457 2.199 1.580", "F -2.060 1.088 3.008", "F 0.231 0.270 2.836", "O 2.792 0.122 1.904", "O -4.346 0.980 -1.001", "P -3.086 0.310 -0.598", "O -3.323 -1.169 -0.072", "O -2.155 0.175 -1.876", "O -2.313 1.042 0.521", "O -1.605 -1.042 1.819", "O 2.694 0.797 -2.380", "O 0.366 2.041 -1.481", "H 0.018 -2.159 -1.867", "H 2.380 -0.257 -1.140", "H -0.333 -2.068 1.188", "H 3.297 -0.466 2.487", "H 1.894 0.181 2.306", "H 0.171 0.922 -0.310", "H 2.506 -0.509 0.476", "H -1.331 -0.397 -1.767", "H -2.715 -1.325 0.727", "H -1.902 -1.290 2.706", "H 2.730 0.379 -3.256", "H 3.521 1.300 -2.300", "H -0.387 1.850 -2.063", "H 1.154 1.691 -1.951"], "saddle 6": ["O -3.116 -1.840 0.361", "B -1.931 -1.148 -0.040", "O -0.828 -2.044 -0.318", "O -1.553 -0.165 1.152", "O -2.213 -0.231 -1.140", "Si -1.607 0.538 -2.384", "F -1.035 2.032 -2.201", "F -2.975 0.979 -3.162", "F -0.953 -0.265 -3.607", "O 1.002 1.249 3.265", "O 2.345 -0.315 0.148", "P 1.315 0.710 -0.491", "O 0.481 0.025 -1.560", "O 2.338 1.734 -1.122", "O 0.472 1.359 0.589", "O -0.444 -1.109 3.344", "O 1.161 -2.328 1.446", "O 1.426 3.207 -3.088", "H -2.906 -2.695 0.761", "H 0.481 2.976 -3.093", "H -0.802 0.478 0.922", "H 1.950 1.119 3.418", "H 0.908 1.330 2.283", "H 1.933 -1.071 0.662", "H -0.191 -1.562 -0.884", "H 1.989 2.294 -1.886", "H 0.081 -0.281 3.466", "H 0.181 -1.700 2.869", "H 1.602 -3.190 1.399", "H 0.372 -2.382 0.840", "H -1.244 -0.615 2.003", "H 1.760 2.913 -3.950"], "saddle 7": ["O -1.676 0.032 1.659", "B -1.076 1.004 0.799", "O -2.189 1.506 -0.284", "O -0.680 2.194 1.508", "O -0.078 0.362 -0.020", "Si 0.987 0.854 -1.211", "F 0.788 2.478 -0.777", "F 0.115 0.959 -2.600", "F 2.502 1.264 -1.730", "O -2.237 -2.698 -1.238", "O 0.168 -2.182 0.163", "P 1.525 -2.143 -0.674", "O 1.698 -3.379 -1.466", "O 2.700 -1.974 0.371", "O 1.459 -0.830 -1.490", "O -2.519 -0.166 -2.202", "O 1.346 1.407 3.148", "O 2.643 0.557 0.945", "H -2.189 0.447 2.366", "H -2.393 0.812 -1.013", "H -0.179 2.766 0.903", "H 1.035 0.671 3.697", "H -2.124 -3.366 -1.932", "H -0.115 -1.216 0.280", "H -3.030 1.777 0.121", "H 2.770 -1.021 0.705", "H -1.689 0.029 -2.672", "H -2.421 -1.101 -1.882", "H 0.547 1.709 2.644", "H 2.222 0.849 1.798", "H -1.375 -2.667 -0.772", "H 3.464 1.064 0.855"], "saddle 8": ["O -1.779 -0.175 1.501", "B -1.285 0.747 0.505", "O -2.532 1.090 -0.515", "O -0.945 2.030 1.092", "O -0.314 0.115 -0.308", "Si 0.954 0.626 -1.361", "F 0.579 2.281 -1.145", "F -0.036 0.553 -2.758", "F 2.277 1.072 -2.324", "O 0.418 -1.133 2.870", "O -0.161 -2.460 -0.259", "P 1.347 -2.350 -0.743", "O 1.808 -3.629 -1.325", "O 2.202 -1.977 0.561", "O 1.426 -1.109 -1.652", "O -2.447 -0.581 -2.491", "O 1.299 1.295 2.276", "O 2.113 0.670 0.086", "H -2.368 0.256 2.137", "H -2.622 0.409 -1.264", "H -0.525 2.573 0.401", "H 0.932 -1.656 2.229", "H -0.420 -0.909 2.393", "H -0.479 -1.505 -0.173", "H -3.395 1.182 -0.077", "H 2.357 -0.994 0.574", "H -3.019 -0.356 -3.240", "H -1.551 -0.255 -2.735", "H 0.415 1.696 2.012", "H 1.736 1.033 1.223", "H 1.049 0.390 2.643", "H 2.967 1.072 -0.134"], "saddle 9": ["O -1.919 -0.146 1.462", "B -1.336 0.753 0.502", "O -2.454 1.182 -0.564", "O -0.909 1.992 1.124", "O -0.333 0.054 -0.268", "Si 0.957 0.582 -1.397", "F 0.506 2.215 -1.176", "F -0.109 0.478 -2.738", "F 2.212 1.055 -2.431", "O 0.214 -1.202 2.859", "O 0.251 -2.224 0.238", "P 1.513 -2.323 -0.672", "O 1.729 -3.651 -1.297", "O 2.785 -1.966 0.243", "O 1.384 -1.142 -1.675", "O -2.542 -0.575 -2.425", "O 1.255 1.094 2.279", "O 2.109 0.666 -0.004", "H -2.549 0.305 2.042", "H -2.626 0.474 -1.283", "H -0.473 2.539 0.445", "H 0.494 -1.770 2.111", "H -0.660 -0.877 2.531", "H -0.157 -1.124 0.062", "H -3.303 1.444 -0.170", "H 2.786 -0.986 0.384", "H -3.119 -0.364 -3.175", "H -1.635 -0.313 -2.706", "H 0.392 1.557 2.015", "H 1.690 0.923 1.314", "H 0.946 0.169 2.593", "H 2.901 1.179 -0.223"]}, "run_times": ["search by a learned potential (OrbMol-v2) plus a model of solvation (32 atoms): 700 s on 32 vCPUs (AMD EPYC).", "convergence of saddles, with the descents to their ends, by B3LYP-D4 in C-PCM water, in PySCF, 20 runs (32 atoms): 133 to 2,319 s each on 16 vCPUs (AMD EPYC, Intel Xeon).", "relaxation of the lowest candidates by B3LYP-D4 in C-PCM water, in PySCF, 10 runs (32 atoms): 460 to 810 s each on 16 vCPUs (AMD EPYC).", "vibrations by B3LYP-D4 in C-PCM water, in PySCF, 19 runs (32 atoms): 973 to 1,957 s each on 32 vCPUs (AMD EPYC, Intel Xeon).", "def2-TZVPD single points in PySCF, in four functionals in SMD water, and in ωB97M-V also in C-PCM and a vacuum, 19 runs (32 atoms): 1,091 to 2,436 s each on 8 vCPUs (AMD EPYC, Intel Xeon).", "search by a learned potential (OrbMol-v2) plus a model of solvation, 3 runs (12 to 20 atoms): 87 to 636 s each on 16 vCPUs (AMD EPYC, Intel Xeon).", "relaxation of the lowest candidates by B3LYP-D4 in C-PCM water, in PySCF, 4 runs (3 to 12 atoms): 16 to 202 s each on 4 vCPUs (AMD EPYC, Intel Xeon).", "vibrations by B3LYP-D4 in C-PCM water, in PySCF, 3 runs (12 to 20 atoms): 91 to 352 s each on 16 vCPUs (AMD EPYC, Intel Xeon).", "relaxation of the lowest candidates by B3LYP-D4 in C-PCM water, in PySCF, 2 runs (20 atoms): 146 to 182 s each on 8 vCPUs (AMD EPYC).", "def2-TZVPD single points in PySCF, in four functionals in SMD water, and in ωB97M-V also in C-PCM and a vacuum, 6 runs (3 to 20 atoms): 18 to 464 s each on 4 vCPUs (AMD EPYC, Intel Xeon).", "search by a learned potential (OrbMol-v2) plus a model of solvation, 3 runs (3 to 9 atoms): 10 to 204 s each on 4 vCPUs (AMD EPYC).", "vibrations by B3LYP-D4 in C-PCM water, in PySCF, 3 runs (3 to 9 atoms): 7 to 102 s each on 4 vCPUs (AMD EPYC)."]}